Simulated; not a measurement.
{"formula": "Ni4GaSn", "space_group": "Pmc2_1", "property": "optical response and colour of a metal", "method": {"name": "r²SCAN", "program": "dft", "known_error": "In our tests on 21 metals, its reflectance near 633 nm missed the measured one by 4 percentage points in the median, but by 19 to 28 in copper, TiN and AuAl₂, and in an earlier test by 38 in VN."}, "notes": ["The spectrum is that of independent particles, without local fields or spin–orbit coupling. The free electrons' damping isn't calculated, but taken as 0.1 eV. The transitions between bands are smeared by 0.1 eV, and their lifetimes, which would smooth peaks and dips, are left out.", "A reflectance is a flat surface's at normal incidence, and the colour is that of its mirror reflection in daylight. They and ε are means over polarisations. The film is free-standing and has that mean ε, and the sunlight is AM1.5G. The sphere is far smaller than the wavelength, and a value for a range is a mean over photon energy.", "The lowest plasmon is taken as the first energy at which ε₁ rises through zero with an ε₂ under 2, or under 5 if that zero is sharp. The strongest peak of energy loss can lie far higher. Over 8 eV ε₁ often grazes zero, so the plasmon can be many eV wide, and another zero could have counted. Its energy hasn't been tested against measurement."], "values": {"unscreened_plasma_energy_of_free_electrons_eV": 3.04, "least_unscreened_plasma_energy_over_polarisations_eV": 2.42, "polarisation_of_plasmon_and_onset": "along a", "lowest_plasmon_eV": 16.62, "interband_onset_eV": null, "reflectance_percent": {"450 nm": 43, "550 nm": 53, "633 nm": 59, "650 nm": 60}, "permittivity_at_633_nm": {"ε1": -5.9, "ε2": 15}, "interband_ε2": {"0.5 eV": 92, "0.75 eV": 81, "1 eV": 44, "1.25 eV": 29, "1.5 eV": 24, "2 eV": 15, "3 eV": 8.6, "5 eV": 11}, "plasmonic_quality_−ε1/ε2_at_633_nm": 0.38, "colour_CIELAB": {"L*": 78, "a*": 1, "b*": 11, "C*": 11}, "sunlight_absorbed_by_an_opaque_piece_percent": 39, "daylight_through_a_10_nm_film_percent": 33, "width_of_hyperbolic_range_eV": 0.0, "absorption_of_a_small_sphere_in_water_um2_per_um3": {"400 to 700 nm": 23, "700 to 1350 nm": 4.8}, "mean_interband_ε2_from_800_to_2500_nm": 51}, "structure": {"cell": {"a": 3.838, "b": 7.592, "c": 5.146}, "sites": [["Ni", "2a", 0, 0.0196, 0], ["Ni", "2a", 0, 0.3341, 0.448], ["Ni", "2b", 0.5, 0.1943, 0.7573], ["Ni", "2b", 0.5, 0.4807, 0.1537], ["Ga", "2a", 0, 0.355, 0.911], ["Sn", "2b", 0.5, 0.15, 0.2691]], "relaxed_in": "r²SCAN", "starting_structure": "a guess, made by putting other elements into a structure that a learned potential had relaxed, and scaling its cell"}, "ground_state": {"method": "r²SCAN", "program": "dft", "energy_above_hull_meV_per_atom": 61, "magnetic_order": "none"}, "notes_on_the_results": {"notes": ["The free electrons' plasma energy is 3.04 eV (3.8 along a, 2.8 along b and 2.4 along c). The plasmon is given for light polarised along a, where the crystal conducts best. That polarisation's ε₁ first rises through zero at 0.50 eV, but with an ε₂ of 66 that is too damped to count as a plasmon. The lowest zero that is sharp, or has little loss, is the plasmon at 16.62 eV.", "Up to 8 eV, the mean ε₂ of the transitions between bands has a local peak of 11 at 4.7 eV. For light polarised along a, the ε₂ of the transitions between bands is already over 1 at 0.3 eV, the lowest energy that is looked at, so no onset is given. A clear window, in which it stays under 1 just above the plasmon, is looked for only where the plasmon lies under 5 eV.", "At 633 nm, depending on the polarisation, it reflects 57% along a, 62% along b and 59% along c, a contrast of 5 points.", "The absorption of a small sphere of it in water has no strong, clear peak between 0.5 and 5 eV. The sphere's plasmon needs ε₁ near −3.5 and a small ε₂.", "From 0.3 eV, the lowest energy that is looked at, to 0.87 eV, ε₁ is negative for one polarisation and positive for another, and that is the widest of several such stretches. But to count as hyperbolic it has to be larger in size than ε₂ in both, and no such range is 0.05 eV wide. Within that stretch it comes nearest at 0.52 eV, where ε is 7.2 + 67i along a, −90 + 145i along b and 36 + 68i along c."]}, "run_times": {"this_property": ["r²SCAN single point with independent-particle optics (12 atoms, 384 k-points, 192-point k-mesh for the optics, 188 bands, k·p interpolation between the k-points): 6.3 min on 4 vCPUs (Intel Xeon)."]}}